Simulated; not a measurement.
{"material": "amorphous SiO₂/largely crystalline HfO₂ with an oxide layer of 75% Y and 25% W", "family": "dipole layers between amorphous silica and largely crystalline hafnia", "design": {"dopant": "Y", "codopant": "W", "share": 25}, "added_cations_1e14_per_cm2": {"W": 1.81, "Y": 5.44}, "method": "Learned potentials made this structure. NEP89 quenched the two films, and PET-MAD relaxed them, and then, with every mass set to 25 u, melted the middle of the stack at 5000 K, held it at 3200 K for 4.5 ps, cooled it to 1400 K in 9 ps and then to 100 K, and relaxed it. r²SCAN at 500 eV (PAW, Γ point, dipole correction) then relaxed it for up to 12 steps, towards 0.12 eV/Å. Atoms tagged 0 stayed where the potentials put them, and those tagged 2 moved as one body. The undoped stacks' and crystalline oxides' values were calculated beforehand in the DFT code, with the same PAW files. A threshold shift is the vacuum step of a blank, which is the same stack with a layer of HfO₂, less this stack's.", "check_against_measurements": "This method missed its check: for six elements, differences between mean shifts were 0.32 V off, where 0.25 was allowed and predicting no change gives 0.44. That supports a large change's direction, and not its size. The other quantities are unchecked. No measured shift was compared for W. Measured with Y alone, in other stacks: −0.14 V for 0.1 nm of its oxide, and −0.22 V for 0.7 nm (Zheng et al., IEEE Transactions on Electron Devices, 2022).", "limits": "There is no silicon channel, gate metal or fixed charge, and the layer was put at the interface by hand. The potentials have no explicit long-range electrostatics. PET-MAD's energies favour large dipoles more than r²SCAN's do, so it probably exaggerates differences between layers. The slab's free faces can set its gap. The melt's height is fixed by an assumed volume for each oxide, which the added thickness mostly repeats.", "note": "This is one small glass. Its step scatters from glass to glass by 0.6 to 1.2 V, depending on the layer, so only the mean of many is a prediction. A state's shares are as the DFT code divides it among the atoms, and another division would give other shares.", "zero_of_the_shifts": "The blank only adds HfO₂ to HfO₂, which should shift nothing, yet its vacuum step lies 0.26 ± 0.05 V from that of the stack with no layer, for an unknown cause. So the zero of these shifts is unsure by about that much, and those from the blank were mostly more negative than the measured ones.", "threshold_shift_of_all_cells_V": {"mean": -0.401, "standard_error": 0.072, "cells": 128, "mean_from_the_stack_with_no_layer": -0.137}, "r2SCAN": {"vacuum_step_hafnia_less_silica_eV": -0.93, "slab_gap_eV": 2.675, "highest_filled_state_shares": {"O": 0.96, "Si": 0.0, "Hf": 0.04, "Y": 0.0, "W": 0.0}, "lowest_empty_state_shares": {"O": 0.39, "Si": 0.0, "Hf": 0.07, "Y": 0.01, "W": 0.54}, "threshold_shift_V": -1.456, "largest_force_left_eV_per_angstrom": 0.091, "dopants": {"W": {"effective_coordination_number": 4.16, "oxygen_bond_angstrom": 1.796, "share_of_its_oxygens_on_Si": 0.12, "share_of_its_oxygens_on_Hf": 0.38}, "Y": {"effective_coordination_number": 5.79, "oxygen_bond_angstrom": 2.311, "share_of_its_oxygens_on_Si": 0.16, "share_of_its_oxygens_on_Hf": 0.76}}, "Si_O_Si_bridges": 43, "oxygens_on_one_Si": 10, "O_O_bonds": 0}, "structure_from_the_learned_potentials": {"cell_angstrom": [10.5, 10.5, 30.0], "elements": "O Si Si Si O O O Si O O O Si Si O Si O Si Si Si O Si O O Si O O O Si Si O O O O O Si O O Si O O Si O O O O Si O O Si O O O O Si O Si O O O Si Si O O Si O O O O O O O O Hf O O Hf O O O O Hf O O Hf Hf O Hf O O O Hf O Hf O O O O O Hf O Hf O O O Hf O O Hf O O Hf Hf O O Hf O O O O Hf Hf O O O O Hf O Hf O O Hf O O O Hf O O O Hf O Hf O O Hf Y O O Y O O Y O O O Y O O O O Y W O O W O O Y", "tags": "11100011111001000110111001011001110001011000001100101011000001110010000121212211121221122211111221212111221211112122221122111122221211222222112111111111111111111111111", "positions_angstrom": [[3.138, 2.439, 12.106], [4.468, 2.585, 11.215], [6.265, 7.581, 9.422], [1.159, 3.825, 6.196], [6.919, 7.622, 6.212], [6.469, 1.469, 6.433], [10.27, 4.271, 10.182], [10.03, 4.268, 11.763], [9.589, 9.856, 13.609], [7.974, 10.214, 11.409], [3.685, 9.451, 11.577], [8.874, 3.632, 6.522], [10.361, 4.846, 8.697], [1.573, 8.389, 12.914], [3.841, 4.795, 6.0], [1.033, 4.197, 7.783], [7.846, 0.888, 7.111], [8.24, 0.812, 10.239], [4.455, 10.03, 10.257], [4.77, 3.497, 5.601], [7.272, 2.915, 12.13], [9.833, 0.986, 10.143], [5.004, 1.106, 14.439], [8.081, 8.376, 7.096], [1.217, 0.791, 8.433], [7.428, 2.11, 13.521], [1.856, 8.238, 7.614], [6.628, 1.113, 14.503], [0.483, 10.496, 9.62], [8.982, 2.022, 6.815], [10.392, 9.069, 9.066], [5.69, 3.258, 12.052], [6.35, 6.718, 10.82], [5.177, 7.473, 13.395], [2.26, 1.358, 7.33], [3.602, 4.779, 7.599], [3.718, 9.927, 8.824], [8.163, 9.562, 12.902], [2.317, 4.683, 5.408], [7.518, 2.136, 10.749], [2.216, 3.55, 12.893], [7.567, 8.204, 8.655], [1.594, 2.268, 6.182], [10.159, 4.002, 5.57], [4.715, 6.122, 5.678], [6.066, 3.047, 6.484], [2.189, 0.219, 13.495], [5.643, 8.974, 10.007], [0.318, 7.854, 8.089], [0.245, 6.421, 8.863], [1.396, 10.236, 10.912], [8.157, 9.908, 6.555], [2.35, 3.128, 14.454], [4.162, 3.597, 8.542], [8.498, 3.961, 12.114], [6.498, 6.994, 12.445], [7.372, 3.883, 5.96], [3.384, 2.216, 8.143], [7.768, 0.681, 8.696], [3.17, 9.232, 7.447], [5.41, 7.195, 6.688], [4.113, 3.735, 10.116], [6.819, 5.645, 13.287], [2.204, 9.724, 12.199], [5.585, 6.609, 8.203], [2.811, 0.039, 6.554], [4.816, 1.095, 10.594], [9.612, 7.793, 6.968], [8.996, 4.578, 7.844], [4.389, 8.449, 6.756], [5.712, 3.369, 8.056], [3.299, 2.547, 16.888], [4.201, 0.007, 24.164], [1.863, 6.749, 18.419], [5.673, 0.008, 22.779], [7.885, 1.181, 17.872], [2.908, 8.765, 24.536], [8.193, 7.006, 22.584], [5.962, 2.195, 18.27], [6.758, 8.419, 20.866], [0.782, 9.469, 14.703], [8.197, 3.507, 22.585], [9.637, 7.846, 19.495], [4.201, 3.508, 24.166], [6.785, 5.26, 23.07], [4.369, 10.023, 19.601], [2.649, 10.485, 20.529], [5.668, 7.009, 22.776], [0.102, 1.757, 24.587], [0.102, 8.759, 24.589], [4.196, 1.256, 18.144], [9.605, 5.393, 20.428], [8.706, 3.554, 20.555], [9.298, 2.086, 19.354], [1.514, 3.569, 18.609], [2.948, 0.009, 22.578], [5.349, 8.756, 24.592], [1.665, 8.737, 20.768], [9.453, 3.507, 24.167], [7.681, 4.089, 18.736], [1.535, 5.262, 23.065], [1.627, 1.738, 20.932], [4.036, 0.035, 16.612], [6.738, 4.526, 16.306], [1.538, 1.76, 23.063], [0.417, 7.011, 22.774], [2.145, 0.349, 18.593], [6.788, 1.758, 23.072], [4.048, 4.556, 19.223], [6.953, 9.892, 18.087], [5.813, 8.623, 19.018], [8.039, 6.859, 20.389], [5.673, 3.509, 22.779], [6.982, 2.292, 20.84], [1.537, 8.76, 23.062], [0.422, 0.009, 22.773], [0.1, 5.259, 24.589], [5.346, 5.259, 24.592], [7.178, 1.235, 15.998], [2.504, 3.542, 20.326], [9.451, 7.008, 24.166], [8.199, 0.002, 22.586], [7.174, 7.142, 18.626], [4.569, 8.067, 17.556], [2.886, 8.562, 15.229], [3.049, 1.403, 15.102], [2.946, 3.51, 22.582], [9.456, 0.006, 24.165], [8.159, 5.26, 24.54], [8.162, 1.76, 24.541], [5.742, 3.476, 19.84], [2.906, 5.264, 24.535], [1.307, 0.624, 15.842], [6.786, 7.601, 15.807], [6.786, 8.758, 23.069], [2.941, 7.018, 22.58], [0.42, 3.51, 22.774], [2.909, 1.761, 24.535], [4.198, 7.01, 24.164], [5.35, 1.758, 24.592], [0.838, 6.89, 20.078], [9.44, 0.061, 17.553], [8.159, 8.758, 24.542], [6.04, 5.973, 15.097], [2.998, 6.783, 13.778], [0.634, 3.328, 12.462], [4.084, 2.166, 20.106], [5.136, 9.029, 15.436], [10.215, 5.757, 12.512], [9.493, 7.509, 14.757], [8.885, 8.341, 17.364], [0.446, 8.623, 16.479], [4.119, 5.775, 15.536], [9.241, 2.887, 16.917], [0.543, 1.642, 17.807], [2.689, 5.04, 12.611], [9.021, 4.709, 15.044], [9.339, 5.909, 17.311], [1.211, 5.852, 15.062], [2.908, 4.89, 17.344], [8.382, 4.455, 17.059], [7.736, 8.02, 12.639], [1.698, 5.271, 20.969], [10.089, 5.936, 14.346], [6.911, 5.072, 20.878], [6.962, 10.078, 13.95], [2.465, 8.774, 17.395]]}, "structure_after_r2SCAN": {"cell_angstrom": [10.5, 10.5, 30.0], "elements": "O Si Si Si O O O Si O O O Si Si O Si O Si Si Si O Si O O Si O O O Si Si O O O O O Si O O Si O O Si O O O O Si O O Si O O O O Si O Si O O O Si Si O O Si O O O O O O O O Hf O O Hf O O O O Hf O O Hf Hf O Hf O O O Hf O Hf O O O O O Hf O Hf O O O Hf O O Hf O O Hf Hf O O Hf O O O O Hf Hf O O O O Hf O Hf O O Hf O O O Hf O O O Hf O Hf O O Hf Y O O Y O O Y O O O Y O O O O Y W O O W O O Y", "tags": "11100011111001000110111001011001110001011000001100101011000001110010000121212211121221122211111221212111221211112122221122111122221211222222112111111111111111111111111", "positions_angstrom": [[3.1, 2.358, 12.086], [4.444, 2.529, 11.215], [6.276, 7.557, 9.406], [1.159, 3.825, 6.196], [6.919, 7.622, 6.212], [6.469, 1.469, 6.433], [10.317, 4.221, 10.158], [10.015, 4.188, 11.722], [9.561, 9.662, 13.56], [8.044, 10.071, 11.314], [3.695, 9.324, 11.518], [8.874, 3.632, 6.522], [10.361, 4.846, 8.697], [1.534, 8.283, 12.757], [3.841, 4.795, 6.0], [1.033, 4.197, 7.783], [7.846, 0.888, 7.111], [8.252, 0.754, 10.228], [4.468, 9.984, 10.245], [4.77, 3.497, 5.601], [7.246, 2.857, 12.113], [9.839, 0.996, 10.145], [4.987, 1.088, 14.224], [8.081, 8.376, 7.096], [1.217, 0.791, 8.433], [7.458, 2.053, 13.495], [1.856, 8.238, 7.614], [6.595, 1.001, 14.363], [0.477, 10.499, 9.606], [8.982, 2.022, 6.815], [10.392, 9.069, 9.066], [5.661, 3.198, 12.062], [6.354, 6.63, 10.75], [5.167, 7.342, 13.285], [2.26, 1.358, 7.33], [3.602, 4.779, 7.599], [3.718, 9.927, 8.824], [8.159, 9.421, 12.806], [2.317, 4.683, 5.408], [7.452, 2.011, 10.773], [2.162, 3.467, 12.853], [7.567, 8.204, 8.655], [1.594, 2.268, 6.182], [10.159, 4.002, 5.57], [4.715, 6.122, 5.678], [6.066, 3.047, 6.484], [2.231, 0.096, 13.388], [5.663, 8.941, 9.998], [0.318, 7.854, 8.089], [0.245, 6.421, 8.863], [1.434, 10.232, 10.854], [8.157, 9.908, 6.555], [2.338, 3.099, 14.428], [4.162, 3.597, 8.542], [8.473, 3.893, 12.004], [6.502, 6.868, 12.372], [7.372, 3.883, 5.96], [3.384, 2.216, 8.143], [7.768, 0.681, 8.696], [3.17, 9.232, 7.447], [5.41, 7.195, 6.688], [4.112, 3.695, 10.121], [6.825, 5.511, 13.197], [2.21, 9.609, 12.1], [5.585, 6.609, 8.203], [2.811, 0.039, 6.554], [4.802, 1.041, 10.608], [9.612, 7.793, 6.968], [8.996, 4.578, 7.844], [4.389, 8.449, 6.756], [5.712, 3.369, 8.056], [3.332, 2.321, 16.747], [4.102, -0.313, 23.872], [1.81, 6.445, 18.17], [5.575, -0.312, 22.487], [7.81, 0.914, 17.744], [2.81, 8.445, 24.244], [8.095, 6.686, 22.292], [5.886, 1.932, 18.054], [6.684, 8.105, 20.604], [0.807, 9.37, 14.591], [8.098, 3.187, 22.294], [9.561, 7.535, 19.235], [4.102, 3.188, 23.874], [6.686, 4.94, 22.778], [4.278, 9.685, 19.35], [2.555, 10.174, 20.26], [5.57, 6.689, 22.484], [0.003, 1.437, 24.295], [0.003, 8.439, 24.297], [4.172, 0.937, 17.941], [9.525, 5.083, 20.176], [8.629, 3.26, 20.307], [9.244, 1.766, 19.165], [1.4, 3.281, 18.326], [2.849, -0.311, 22.286], [5.25, 8.436, 24.3], [1.575, 8.418, 20.476], [9.354, 3.187, 23.875], [7.62, 3.757, 18.485], [1.436, 4.942, 22.773], [1.526, 1.426, 20.627], [3.986, -0.152, 16.322], [6.759, 4.274, 16.024], [1.44, 1.44, 22.771], [0.318, 6.691, 22.482], [2.108, 0.023, 18.316], [6.69, 1.438, 22.78], [3.949, 4.24, 18.972], [6.826, 9.649, 17.902], [5.751, 8.314, 18.781], [7.976, 6.554, 20.113], [5.574, 3.189, 22.487], [6.896, 1.956, 20.558], [1.439, 8.44, 22.77], [0.323, -0.31, 22.481], [0.001, 4.939, 24.297], [5.248, 4.939, 24.3], [7.084, 0.988, 15.873], [2.416, 3.245, 20.022], [9.352, 6.688, 23.874], [8.1, -0.318, 22.294], [7.094, 6.829, 18.361], [4.539, 7.828, 17.264], [2.829, 8.393, 15.048], [3.06, 1.297, 14.947], [2.847, 3.19, 22.29], [9.357, -0.314, 23.873], [8.061, 4.94, 24.248], [8.063, 1.44, 24.249], [5.644, 3.183, 19.622], [2.807, 4.944, 24.244], [1.264, 0.536, 15.658], [6.771, 7.445, 15.658], [6.688, 8.438, 22.777], [2.843, 6.698, 22.288], [0.322, 3.19, 22.482], [2.811, 1.441, 24.243], [4.099, 6.69, 23.872], [5.251, 1.438, 24.3], [0.758, 6.572, 19.809], [9.321, -0.236, 17.33], [8.061, 8.438, 24.25], [6.005, 5.803, 14.989], [2.971, 6.666, 13.618], [0.57, 3.223, 12.468], [3.997, 1.842, 19.876], [5.134, 8.859, 15.249], [10.193, 5.681, 12.453], [9.293, 7.189, 14.782], [8.823, 8.064, 17.092], [0.428, 8.436, 16.285], [4.079, 5.589, 15.336], [9.197, 2.537, 16.718], [0.459, 1.313, 17.653], [2.594, 4.939, 12.469], [9.136, 4.333, 14.869], [9.337, 5.564, 17.135], [1.213, 5.741, 14.987], [2.79, 4.567, 17.014], [8.373, 4.123, 16.834], [7.742, 7.881, 12.558], [1.602, 4.95, 20.685], [10.071, 5.725, 14.294], [6.83, 4.761, 20.601], [6.911, 9.981, 13.757], [2.438, 8.444, 17.22]]}, "run_times": ["melt and quench of 2 cells with the learned potential PET-MAD, 64 runs (167 atoms): 2,083 to 6,681 s each on 4 vCPUs (AMD EPYC, Intel Xeon).", "r²SCAN relaxation, 128 runs (167 atoms): 107 to 625 s each on 16 vCPUs (AMD EPYC, Intel Xeon).", "HSE06 single point, 4 runs (167 atoms): 434 to 575 s each on 16 vCPUs (AMD EPYC)."]}